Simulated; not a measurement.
{"formula": "La2CuAu3Al4", "space_group": "P-4m2", "property": "relaxed structure and formation energy", "method": {"name": "r²SCAN", "program": "our DFT code", "known_error": "On alloys and other crystals with few anions or none in our tests, it missed measured formation enthalpies by 0.05 eV per atom and volumes by 1.5% on average. Its competing phases and elements may have used any of our builds. Put on one zero, their energies agreed within 0.13 meV per atom in nine of ten, but about one magnetic run in fifty ended in another state."}, "notes": ["A learned potential took the relaxation's first steps, and DFT finished it. No distortion of lower symmetry was looked for, except any that an order of spins or orbitals brings, so the crystal may be unstable against one.", "The values with spin–orbit coupling rest on a further run, with no atom moved. All the others leave it out. In our tests on six compounds, our DFT code and VASP differed by 0.01 eV per atom on average in the coupling's effect on the formation energy.", "The hull is built from a list of measured and predicted phases of these elements, in the same method. Most of those were relaxed by a learned potential and then loosely by DFT, which in a few left the potential's cell as it was.", "In our tests the cohesive energies of 22 transition metals missed by 0.4 eV per atom on average, and a compound carries its elements' errors in proportion.", "The states at the Fermi level are averaged over about 0.1 eV.", "A label such as Au1 counts that element's sites, in the structure's order.", "The formation energy is relative to double hcp La, fcc Cu, fcc Au and fcc Al.", "Our list of phases has no other structure of this formula, so none was compared."], "structure": {"cell": {"a": 4.408, "c": 10.468}, "sites": [["La", "2g", 0, 0.5, 0.2453], ["Cu", "1a", 0, 0, 0], ["Au", "1b", 0.5, 0.5, 0], ["Au", "2g", 0, 0.5, 0.632], ["Al", "1c", 0.5, 0.5, 0.5], ["Al", "1d", 0, 0, 0.5], ["Al", "2g", 0, 0.5, 0.8768]], "relaxed_in": "r²SCAN", "before_relaxation": {"source": "a calculated one from the Alexandria database", "space_group": "P-4m2", "cell": {"a": 4.44, "c": 10.485}, "sites": [["La", "2g", 0, 0.5, 0.2437], ["Cu", "1a", 0, 0, 0], ["Au", "1b", 0.5, 0.5, 0], ["Au", "2g", 0, 0.5, 0.6317], ["Al", "1c", 0.5, 0.5, 0.5], ["Al", "1d", 0, 0, 0.5], ["Al", "2g", 0, 0.5, 0.8752]]}}, "values": {"formation_energy_eV_per_atom": -0.737, "energy_above_hull_meV_per_atom": 3, "cohesive_energy_eV_per_atom": 4.38, "band_gap_eV": 0.0, "states_at_fermi_level_per_eV_per_atom": 0.56, "unenhanced_sommerfeld_coefficient_mJ_per_K2_per_mol_of_atoms": 1.31, "density_g_per_cm3": 8.49, "volume_Å3_per_atom": 20.34, "magnetic_order": "none", "formation_energy_with_spin_orbit_eV_per_atom": -0.767, "band_gap_with_spin_orbit_eV": 0.0, "states_at_fermi_level_with_spin_orbit_per_eV_per_atom": 0.53, "dimensions_of_bonding": 3, "is_polar": false, "nearest_neighbours_Å": {"Au–Al": 2.55, "Cu–Al": 2.55, "La–Al": 3.37}, "neighbours": {"La": "8 Al (4 at 3.37 and 4 at 3.46 Å), 6 Au (4 at 3.37 and 2 at 3.38 Å) and 2 Cu at 3.38 Å", "Cu": "4 Al at 2.55 Å, 4 Au at 3.12 Å and 4 La at 3.38 Å [distorted cuboctahedron]", "Au1": "4 Al at 2.55 Å, 4 Cu at 3.12 Å and 4 La at 3.38 Å [distorted cuboctahedron]", "Au2": "5 Al (1 at 2.56 and 4 at 2.60 Å) and 4 La at 3.37 Å", "Al1 and Al2": "4 Au at 2.60 Å, 4 Al at 3.12 Å and 4 La at 3.46 Å [distorted cuboctahedron]", "Al3": "2 Cu at 2.55 Å, 3 Au (2 at 2.55 and 1 at 2.56 Å) and 4 La at 3.37 Å"}, "lowest_mixture_of_other_formulas": [{"formula": "LaAu2Al2", "space_group": "P4/nmm", "share_of_atoms": 0.542, "formation_energy_eV_per_atom": -0.83, "structure_is_by_analogy": true}, {"formula": "LaCu6Al5", "space_group": "Fddd", "share_of_atoms": 0.2, "formation_energy_eV_per_atom": -0.406, "structure_is_by_analogy": true}, {"formula": "LaAuAl", "space_group": "Imm2", "share_of_atoms": 0.175, "formation_energy_eV_per_atom": -0.818, "structure_is_from": "OQMD"}, {"formula": "La2Au3Al5", "space_group": "Ibam", "share_of_atoms": 0.083, "formation_energy_eV_per_atom": -0.779, "structure_is_from": "OQMD"}], "energy_above_that_mixture_meV_per_atom": 3}, "notes_on_the_results": {"notes": ["The relaxed crystal is itself among the listed phases, one from Alexandria.", "No lower state came from starting with parallel or opposed spins."]}, "run_times": {"relaxation_and_ground_state": ["The learned potential PET-MAD, first guess at the structure, which DFT may not use (10 atoms): 16 s on 4 vCPUs (AMD EPYC).", "Our DFT code, r²SCAN single point, 8 runs (10 atoms): from 10 s (192 k-points, light settings) to 33 s (192 k-points, spin-polarised, light settings) on 4 vCPUs (AMD EPYC), summing to 3.0 min.", "Our DFT code, r²SCAN single point, 4 runs (20 atoms, spin-polarised, light settings): from 17 s (98 k-points) to 33 s (96 k-points) on 16 vCPUs, summing to 94 s.", "Our DFT code, r²SCAN relaxation (10 atoms, 196 k-points, 5 steps): 12 s on 16 vCPUs (AMD EPYC).", "Our DFT code, r²SCAN single point with band energies (10 atoms, 256 k-points, bands at 121 k-points): 16 s on 16 vCPUs (AMD EPYC).", "Our DFT code, r²SCAN single point with density of states (10 atoms, 147 k-points, 1,176-point k-mesh for the density of states): 10 s on 16 vCPUs (AMD EPYC).", "Our DFT code, r²SCAN+SOC single point with density of states (10 atoms, 147 k-points, 1,176-point k-mesh for the density of states): 41 s on 16 vCPUs (AMD EPYC).", "Together these used 59 vCPU-minutes."]}}